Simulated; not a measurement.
{"formula": "MnPO4", "space_group": "C2/c", "property": "phonon spectrum", "method": {"name": "harmonic phonons by finite displacements in r²SCAN+U", "program": "The DFT code for the forces and phonopy 4.13 for the interpolation, with our own scripts for the force constants and sums", "known_error": "In our tests of r²SCAN on magnetic insulators, mostly with a U, the highest optical frequency at Γ, without any longitudinal shift, was typically 1% from the measured one and at worst 35% (17 crystals), and the entropy, which lacks the spins' part, up to 22% too low (4)."}, "notes": ["The force constants are from frozen waves at 6 distinct wavevectors, on a superlattice that is at least 9 Å across.", "The LO–TO splitting is from Born charges and ε∞ found by perturbation theory with PBEsol+U, on the crystal as relaxed in PBEsol+U, with a U of 3.9 eV on Mn, so the longitudinal modes and the highest frequency are less sure than the rest.", "The optical frequencies at Γ are without the shift of the longitudinal modes.", "On a superlattice under 10 Å across the displacements may be off by 5% or more, since it has few of the long waves on which they rest.", "The sums over the modes are given whether or not the crystal survives to each temperature, and leave out anharmonicity, thermal expansion and the spins' part.", "An instability between the calculated wavevectors could be missed, as could a weak one to a uniform strain.", "The Debye temperature is that of a Debye spectrum with the same mean frequency, and can lie far from the usual one, which rests on the sound waves.", "The dispersion's lines are in the reciprocal axes of the conventional cell, and run from Γ up to the wave that doubles the primitive cell. A point with * is interpolated, which is least sure for the lowest branches, and can make a real mode imaginary. At ζ = 0 the longitudinal modes have their shift for that direction. On a superlattice under 10 Å across, a low mode with * can be off by half or more, as one was in our test of HfVGe.", "Wavevectors q are in the reciprocal axes of the conventional cell. After ≡ comes the shortest equivalent one.", "The remaining notes are on the crystal's structure and ground state.", "In our tests on oxides, the gap in r²SCAN with a U missed measured ones by 0.5 eV on average, and was about as often too wide as too narrow.", "r²SCAN+U can choose the wrong magnetic order, or give one to a crystal that really has none."], "values": {"has_imaginary_modes": false, "highest_frequency_cm-1": 1156, "optical_frequencies_at_gamma_cm-1": [145, 149, 163, 193, 216, 221, 237, 249, 286, 295, 306, 332, 373, 413, 425, 445, 471, 472, 528, 533, 533, 545, 565, 658, 665, 923, 928, 956, 961, 1034, 1035, 1043, 1134], "highest_longitudinal_frequency_at_gamma_cm-1": 1156, "frequencies_at_zone_boundary_cm-1": {"q = (0, 0, 1/2)": [87, 87, 117, 117, 149, 149, 196, 196, 210, 210, 274, 274, 314, 314, 353, 353, 421, 421, 479, 479, 509, 509, 530, 530, 550, 550, 676, 676, 932, 932, 957, 957, 1034, 1034, 1138, 1138], "q = (1, 0, 0) ≡ (0, 1, 0)": [92, 140, 144, 154, 162, 178, 207, 210, 222, 237, 249, 283, 290, 303, 332, 340, 345, 392, 429, 469, 483, 492, 552, 552, 570, 599, 655, 700, 929, 931, 976, 982, 1030, 1057, 1115, 1146], "q = (1/2, 1/2, 0)": [101, 115, 140, 144, 152, 214, 222, 222, 235, 235, 266, 286, 304, 305, 335, 360, 360, 423, 433, 458, 482, 517, 529, 546, 560, 584, 630, 702, 940, 948, 954, 997, 1040, 1052, 1106, 1134], "q = (1, 0, 1/2) ≡ (0, 1, 1/2)": [114, 114, 147, 147, 184, 184, 197, 197, 242, 242, 268, 268, 294, 294, 318, 318, 376, 376, 448, 448, 509, 509, 537, 537, 574, 574, 686, 686, 929, 929, 981, 981, 1047, 1047, 1123, 1123], "q = (1/2, 1/2, 1/2)": [119, 126, 130, 149, 168, 195, 206, 231, 240, 264, 271, 273, 302, 312, 317, 332, 393, 410, 430, 463, 502, 506, 522, 533, 564, 572, 675, 679, 941, 943, 979, 979, 1030, 1034, 1110, 1139]}, "dispersion_cm-1": {"(ζ, 0, 0)": {"ζ = 0": [0, 0, 0, 145, 149, 174, 193, 221, 224, 237, 249, 286, 295, 306, 373, 373, 413, 425, 463, 471, 472, 528, 533, 534, 545, 565, 658, 665, 928, 956, 961, 1034, 1035, 1041, 1074, 1134], "ζ = 1/2*": [107, 127, 149, 152, 163, 206, 208, 213, 251, 256, 266, 277, 298, 302, 317, 355, 404, 406, 415, 454, 475, 523, 529, 535, 568, 585, 663, 675, 937, 952, 963, 1020, 1027, 1050, 1102, 1122], "ζ = 1": [92, 140, 144, 154, 162, 178, 207, 210, 222, 237, 249, 283, 290, 303, 332, 340, 345, 392, 429, 469, 483, 492, 552, 552, 570, 599, 655, 700, 929, 931, 976, 982, 1030, 1057, 1115, 1146]}, "(0, ζ, 0)": {"ζ = 0": [0, 0, 0, 145, 149, 163, 193, 216, 221, 237, 249, 286, 295, 312, 332, 383, 413, 425, 445, 471, 472, 533, 533, 545, 565, 580, 658, 665, 923, 928, 961, 977, 1034, 1043, 1134, 1156], "ζ = 1/2*": [75, 97, 124, 133, 156, 158, 204, 210, 214, 245, 251, 269, 297, 300, 335, 355, 394, 416, 436, 449, 495, 504, 548, 555, 569, 582, 641, 699, 924, 932, 970, 979, 1028, 1051, 1123, 1154], "ζ = 1": [92, 140, 144, 154, 162, 178, 207, 210, 222, 237, 249, 283, 290, 303, 332, 340, 345, 392, 429, 469, 483, 492, 552, 552, 570, 599, 655, 700, 929, 931, 976, 982, 1030, 1057, 1115, 1146]}, "(0, 0, ζ)": {"ζ = 0": [0, 0, 0, 145, 149, 172, 198, 221, 231, 237, 249, 286, 295, 306, 335, 373, 413, 425, 471, 472, 494, 528, 533, 538, 545, 565, 658, 680, 928, 936, 956, 961, 1034, 1035, 1130, 1134], "ζ = 1/4*": [45, 63, 80, 122, 161, 163, 194, 208, 221, 224, 257, 285, 301, 313, 342, 365, 416, 425, 472, 477, 500, 521, 532, 534, 547, 558, 665, 680, 929, 934, 956, 959, 1034, 1035, 1134, 1137], "ζ = 1/2": [87, 87, 117, 117, 149, 149, 196, 196, 210, 210, 274, 274, 314, 314, 353, 353, 421, 421, 479, 479, 509, 509, 530, 530, 550, 550, 676, 676, 932, 932, 957, 957, 1034, 1034, 1138, 1138]}}, "density_of_states": {"bin_width_cm-1": 100, "percent_of_modes": [2, 15, 18, 11, 11, 14, 5, 0, 0, 11, 6, 5]}, "mean_frequency_cm-1": 499, "mean_frequency_by_element_cm-1": {"Mn": 270, "P": 635, "O": 522}, "debye_temperature_of_the_mean_frequency_K": 957, "widest_gap_cm-1": 221, "branch_groups": [{"branches": 26, "range_cm-1": [0, 599], "kinetic_energy_percent": {"O": 65, "Mn": 22, "P": 12}}, {"branches": 2, "range_cm-1": [630, 702], "kinetic_energy_percent": {"O": 68, "P": 23}}, {"branches": 6, "range_cm-1": [923, 1057], "kinetic_energy_percent": {"O": 72, "P": 27}}, {"branches": 2, "range_cm-1": [1078, 1156], "kinetic_energy_percent": {"O": 64, "P": 36}}], "zero_point_energy_meV_per_atom": 92.8, "vibrational_free_energy_meV_per_atom": {"50 K": 93, "100 K": 92, "200 K": 86, "298 K": 74, "600 K": 6, "1000 K": -136}, "vibrational_entropy_J_per_K_mol_atoms": {"50 K": 0.6, "100 K": 3.0, "200 K": 9.0, "298 K": 14.6, "600 K": 27.9, "1000 K": 39.5}, "isochoric_heat_capacity_J_per_K_mol_atoms": {"50 K": 1.6, "100 K": 5.7, "200 K": 12.1, "298 K": 16.0, "600 K": 21.5, "1000 K": 23.6}, "isochoric_specific_heat_at_298_K_J_per_g_K": 0.642, "mean_on_site_force_constant_N_per_m": {"Mn": 323, "P": 961, "O": 347}, "rms_displacement_along_one_axis_at_298_K_Å": {"Mn": 0.071, "P": 0.062, "O": 0.082}, "rms_displacement_along_one_axis_at_0_K_Å": {"Mn": 0.04, "P": 0.038, "O": 0.055}, "rms_displacement_by_axis_at_298_K_Å": {"Mn": {"a": 0.079, "b": 0.064, "c": 0.072}, "P": {"a": 0.061, "b": 0.057, "c": 0.07}, "O": {"a": 0.085, "b": 0.078, "c": 0.083}}}, "structure": {"cell": {"a": 5.284, "b": 7.711, "c": 6.525, "beta": 95.71}, "sites": [["Mn", "4a", 0, 0, 0], ["P", "4e", 0, 0.3463, 0.25], ["O", "8f", 0.0032, 0.2389, 0.0546], ["O", "8f", 0.2401, 0.4643, 0.2676]], "relaxed_in": "r²SCAN+U (U = 1.7 eV on Mn)", "starting_structure": "a calculated one from the Alexandria database"}, "ground_state": {"method": "r²SCAN+U", "program": "dft", "energy_above_hull_meV_per_atom": 0, "magnetic_order": "ferromagnetic"}, "notes_on_the_results": {"notes": ["The zone's boundary is listed only where a wave doubles the cell. The softest mode there has 43% of its kinetic energy on Mn, 40% on O and 17% on P.", "The forces are those of its calculated ferromagnetic order at 0 K.", "The remaining notes are on the crystal's structure and ground state.", "The gap depends on the magnetic order: on the k-points of the final runs in r²SCAN+U, an order with opposed spins at +5.0 meV per Mn has a gap about 0.4 eV wider than the given order's."]}, "run_times": {"this_property": ["r²SCAN+U single point, 91 runs (spin-polarised): from 11 s (12 atoms, 192 k-points) to 48 s (24 atoms, 96 k-points) on 16 vCPUs, summing to 42 min.", "PBEsol+U single point, 5 runs (12 atoms, spin-polarised): from 6 s (45 k-points, light settings) to 24 s (294 k-points) on 4 vCPUs (AMD EPYC), summing to 54 s.", "PBEsol+U search for the lowest filling of the orbitals, 2 runs (12 atoms, 18 k-points, spin-polarised, light settings): 4 to 5 s each on 4 vCPUs (AMD EPYC).", "PBEsol+U relaxation (12 atoms, 75 k-points, spin-polarised, 6 steps): 8 s on 16 vCPUs (AMD EPYC).", "PBEsol+U single point with band energies, 3 runs (12 atoms, 294 k-points, spin-polarised): from 9 s (bands at 30 k-points) to 13 s (bands at 230 k-points) on 16 vCPUs (AMD EPYC), summing to 33 s.", "PBEsol+U DFPT permittivity and Born charges with their ground state (12 atoms, 160 k-points, further k-points of its own for the field's response, spin-polarised): 36 s on 16 vCPUs (Intel Xeon).", "phonopy, phonon spectrum and thermal properties from given force constants (12 atoms): 10 s on 4 vCPUs (Intel Xeon).", "phonopy, phonon density of states from given force constants (12 atoms): 4 s on 4 vCPUs (Intel Xeon).", "phonopy, phonon dispersion from given force constants (12 atoms): 1 s on 4 vCPUs (Intel Xeon).", "Together these used 12 vCPU-hours."]}}